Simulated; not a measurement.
{"step": "H in the O vacancy → the vacancy + H on a nearby anion, in a cell of charge +1", "site": "a vacancy of O", "place": "0.7 Å into the amorphous SiO₂ from interface 1, GaN(1-100) under SiO₂", "stack": "SiO₂ on GaN(1-100)", "series": ["the reactions of one O vacancy (at O260, a vacancy of O) in a stack of SiO₂ on GaN(1-100), by the reagent"], "model": "The clean cell has 269 atoms and is 12.7 × 10.4 Å in the plane. It repeats 13 Å of GaN and 12 Å of amorphous SiO₂, with no vacuum. In the plane the GaN has r²SCAN's lattice constant (a = 3.184 Å). The film is one small, fully bonded network of about 2.2 g/cm³, which stands in for the glass. Each face has seven Ga–O and seven N–Si bonds to the film. The cell is one of 48 networks that were annealed by switching bonds under a model of springs, with four H atoms on chosen sorts of site. The learned potential PET-MAD relaxed the lowest, and r²SCAN chose among eight for a low energy, a clean gap, a small field in the channel and a usual density. The cell was aged until 47 anneals and pushes with PET-MAD proposed nothing that r²SCAN put 0.01 eV lower. r²SCAN then relaxed its atoms and its period. A real interface has many local structures, and this is only one.", "method": "Plane-wave PAW DFT in our DFT code, with waves that fade out about a cutoff of 510 eV and end at 561, the one k-point (¼, ¼, ¼) and 0.01 eV of Gaussian smearing. A model of springs sketched routes for this step, with its possible partners and the sides from which they meet. A learned potential followed those, and proposed 4 routes. The meta-GGA r²SCAN took a single point at each one's top, and relaxed the ends of the lowest 1, with all atoms free in a fixed lattice. It ran a climbing-image nudged elastic band of five inner images on 1 of them. The screened hybrid HSE06 then relaxed that route's ends and band again. The values in the double range-separated hybrid HISS are single points on HSE06's structures. A charge's periodic images are removed by this study's own solution of Komsa and Pasquarello's model for layered dielectrics. A band edge is the bulk's in the same functional, lined up by the potential in its layer. Every functional's start, top and end were solved with a search for lower electronic states. This is one step at one site of one model, and another mechanism can be lower. The energies have no vibrations, tunnelling or temperature.", "known_errors": "Against 10 measured activation energies of H₂'s reaction with dangling bonds and of the H's loss, with zero-point terms, HSE06 was 0.35 eV off on average (16% of their size). That missed our marks, but beat predicting no change between like cases. The others' mean misses were: HISS 0.36 eV (17%), r²SCAN 0.39 eV (18%). At the Si and Ge of a channel, its barriers counted from H₂ in the gas were on average 0.33 eV too low (21%), and its energies to free an H atom 0.48 eV too high (18%). Some of the measured barriers count from H₂ dissolved in the oxide, which could move that first error by 0.1 eV (6%) either way. Those are all in Si, SiGe, SiC or SiO₂, and no other material's, passivant's or step's energy was checked. In 162 cases drawn at random, a wider search from another seed found a top over 0.1 eV lower in r²SCAN for 11, by up to 1.05 eV (65% of its barrier). In 124 cases, VASP's r²SCAN barrier on the same structures differed by 0.01 eV on average (0.9%).", "conventions": "The reaction energy is the end's less the start's. Each is this route's own local minimum, with the reactants or the products side by side, and their lowest form can lie well under it. Atoms keep their numbers in the clean stack, but for added ones and the site's own H, which follow those, and z runs across the layers. Each near atom is given in one periodic image, so a bond may cross the cell's edge. An IAO charge is an atom's charge in our DFT code's intrinsic atomic orbitals. This thin cell's gap is wider than the bulk's, so it can hold a carrier on atoms that it would leave in a thick layer.", "bonds_in_HSE06": {"broken": ["Ga153–H270", "Si172–H270"], "formed": ["Ga153–Si172", "O258–H270"]}, "barrier_eV": {"HSE06": 1.45, "HISS": 1.67, "r²SCAN": 1.43}, "reverse_barrier_eV": {"HSE06": 0.44, "HISS": 0.55, "r²SCAN": 0.34}, "reaction_energy_eV": {"HSE06": 1.01, "HISS": 1.12, "r²SCAN": 1.09}, "agreement_of_the_functionals": {"spread_of_the_barrier": "0.24 eV, or 17% of HSE06's barrier", "all_give_the_reaction_energy_one_sign": true}, "paths": {"HSE06": {"distance_along_it_angstrom": [0.0, 0.54, 1.15, 1.76, 2.27, 2.78, 3.29], "uncorrected_energy_eV": [0.0, 0.02, 0.42, 1.43, 1.05, 0.99, 0.97], "lengths_angstrom": {"Ga153–Si172": [2.98, 2.96, 2.76, 2.59, 2.48, 2.46, 2.46], "Ga153–H270": [1.76, 1.75, 1.81, 2.06, 2.41, 2.53, 2.59], "Si172–H270": [1.57, 1.57, 1.68, 2.1, 2.47, 2.63, 2.7], "O258–H270": [2.52, 2.45, 1.97, 1.3, 1.0, 0.98, 0.98]}}, "r²SCAN": {"distance_along_it_angstrom": [0.0, 0.92, 1.82, 2.84, 3.62, 4.49, 5.39], "uncorrected_energy_eV": [0.0, 0.02, 0.06, 1.41, 1.09, 1.08, 1.05], "lengths_angstrom": {"Ga153–Si172": [2.98, 2.98, 2.92, 2.57, 2.45, 2.45, 2.45], "Ga153–H270": [1.75, 1.75, 1.73, 2.05, 2.49, 2.57, 2.61], "Si172–H270": [1.57, 1.57, 1.58, 2.1, 2.58, 2.68, 2.73], "O258–H270": [2.53, 2.49, 2.35, 1.28, 0.99, 0.98, 0.98]}}}, "hydrogen's_vibrations_in_r²SCAN": {"moving_atoms_with_all_others_held": ["H270"], "harmonic_modes_per_cm": {"start": [809, 1160, 1823], "top": ["1162i", 926, 1277], "end": [284, 1116, 3299]}, "zero_point_energy_to_add_eV": {"barrier": {"H": -0.098, "D": -0.07}, "reverse_barrier": {"H": -0.155, "D": -0.109}, "reaction_energy": {"H": 0.056, "D": 0.04}}}, "rates": {"about": "Estimates as (kT/h) exp(−barrier/kT), with any zero-point term above, and with no entropy or tunnelling. They are for atoms that already lie as at that end, so the supply of a reactant isn't in them. A barrier under 0.15 eV has none, nor has a path with no top between its ends, or an end that is held or that lies over a dip. The isotope ratio is from the harmonic partition functions of the modes above. An error of 0.1 eV is a factor of 18 at 125 °C, and of 6 at 400 °C.", "forward at 125 °C": {"log10_per_second": {"HSE06": -4.2, "HISS": -7.0, "r²SCAN": -3.9}, "spread_in_decades": 3.1, "rate_over_that_with_D_for_every_moving_H": 2.4}, "forward at 400 °C": {"log10_per_second": {"HSE06": 3.0, "HISS": 1.4, "r²SCAN": 3.2}, "spread_in_decades": 1.8, "rate_over_that_with_D_for_every_moving_H": 1.8}, "reverse at 125 °C": {"log10_per_second": {"HSE06": 9.3, "HISS": 7.9, "r²SCAN": 10.6}, "spread_in_decades": 2.7, "rate_over_that_with_D_for_every_moving_H": 4.4}, "reverse at 400 °C": {"log10_per_second": {"HSE06": 11.0, "HISS": 10.2, "r²SCAN": 11.8}, "spread_in_decades": 1.6, "rate_over_that_with_D_for_every_moving_H": 2.5}}, "electrons_in_HSE06": {"gap of GaN, eV": 3.21, "start": {"iao_charges": {"H270": -0.16, "Si172": 1.61, "Ga153": 0.84, "O258": -0.91}, "localised orbitals over the valence edge of GaN": [{"eV": 4.74, "spin": "both", "filling": 0.0, "largest_shares": {"Ga153": 0.09, "H270": 0.07, "Si172": 0.04, "N155": 0.04}}]}, "top": {"iao_charges": {"H270": 0.23, "Si172": 1.42, "Ga153": 0.58, "O258": -0.8}, "localised orbitals over the valence edge of GaN": [{"eV": 4.79, "spin": "both", "filling": 0.0, "largest_shares": {"H270": 0.09, "Si172": 0.06, "Ga153": 0.05, "N151": 0.03}}]}, "end": {"iao_charges": {"H270": 0.42, "Si172": 1.33, "Ga153": 0.46, "O258": -0.73}, "localised orbitals over the valence edge of GaN": [{"eV": -0.2, "spin": "both", "filling": 1.0, "largest_shares": {"Si172": 0.17, "Ga153": 0.16, "N130": 0.09, "N135": 0.07}}]}}, "ends_in_HSE06": {"start": [{"atom": "H270", "bonds_angstrom": {"Si172": 1.573, "Ga153": 1.764}, "bond_angles_degrees": [126.8]}, {"atom": "Si172", "bonds_angstrom": {"H270": 1.573, "O214": 1.576, "O244": 1.587, "N151": 1.706}, "bond_angles_degrees": [101.7, 104.1, 107.7, 110.5, 111.3, 120.2]}, {"atom": "Ga153", "bonds_angstrom": {"H270": 1.764, "N135": 1.914, "N130": 1.919, "N155": 1.974}, "bond_angles_degrees": [97.3, 104.9, 109.8, 112.4, 113.1, 117.4]}, {"atom": "O258", "bonds_angstrom": {"Si169": 1.624, "Si168": 1.658}, "bond_angles_degrees": [124.2]}], "end": [{"atom": "H270", "bonds_angstrom": {"O258": 0.98}}, {"atom": "Si172", "bonds_angstrom": {"O214": 1.6, "O244": 1.616, "N151": 1.749, "Ga153": 2.457}, "bond_angles_degrees": [89.2, 106.3, 106.3, 112.3, 115.9, 122.1]}, {"atom": "Ga153", "bonds_angstrom": {"N135": 1.977, "N130": 1.98, "N155": 2.098, "Si172": 2.457}, "bond_angles_degrees": [93.5, 96.2, 105.3, 108.5, 109.9, 140.6]}, {"atom": "O258", "bonds_angstrom": {"H270": 0.98, "Si169": 1.769, "Si168": 1.779}, "bond_angles_degrees": [114.8, 118.8, 126.3]}]}, "near_atoms_in_HSE06_angstrom": {"start": {"H270": [-0.02, -0.71, -0.72], "O258": [0.03, 1.14, 0.99], "Ga153": [0.11, 0.29, -2.17], "Si172": [0.01, -2.28, -0.66], "Si169": [0.77, 2.29, 0.11], "O214": [1.37, -2.54, 0.08], "Si168": [-0.08, 1.17, 2.65], "N155": [0.23, 2.2, -1.66], "O244": [-1.37, -2.66, 0.04], "O221": [2.35, 1.95, 0.18], "O266": [-3.03, -0.72, -0.52], "O203": [0.54, -0.15, 3.33], "O232": [3.13, -0.66, -0.58], "N130": [-1.51, -0.29, -3.02], "N135": [1.69, -0.32, -3.06], "N151": [0.07, -2.86, -2.26], "O212": [-2.69, 2.23, 0.95], "O254": [-1.62, 1.35, 3.07], "Ga147": [-3.12, 0.28, -2.03], "O222": [0.73, 3.72, 0.9], "O235": [0.75, 2.47, 3.12], "Ga154": [3.3, 0.28, -2.12], "Ga129": [-1.53, -2.25, -3.15], "Ga133": [1.71, -2.28, -3.11], "Ga131": [-1.49, 2.9, -2.77], "Ga117": [-1.5, 0.33, -4.86], "Ga118": [1.69, 0.32, -4.89]}, "top, those over 0.1 Å from the start": {"H270": [0.0, 0.0, 0.0], "O258": [0.08, 0.97, 0.86], "Ga153": [0.1, 0.21, -2.05], "Si172": [0.01, -1.99, -0.67], "O214": [1.36, -2.36, 0.08], "Si168": [-0.08, 1.02, 2.59], "O244": [-1.34, -2.47, 0.04], "O203": [0.5, -0.32, 3.24], "O232": [3.25, -0.63, -0.57], "O254": [-1.63, 1.22, 2.95], "O222": [0.61, 3.63, 0.9], "O235": [0.76, 2.31, 3.03]}, "end, those over 0.1 Å from the start": {"H270": [-0.22, 0.32, 0.59], "Ga153": [0.1, 0.12, -1.98], "Si172": [0.02, -2.01, -0.75], "Si169": [0.8, 2.37, 0.03], "O214": [1.35, -2.41, 0.04], "Si168": [-0.08, 1.19, 2.83], "O244": [-1.32, -2.51, 0.0]}}, "run_times": ["r²SCAN relaxation in our DFT code (269 atoms): 61 s on 16 vCPUs (AMD EPYC).", "r²SCAN single point with a search for lower states in our DFT code, 4 runs (269 atoms): 144 to 648 s each on 16 vCPUs (AMD EPYC, AMD EPYC 9755, Intel Xeon).", "sketches of the reaction's routes from a model of springs: 5 s on 2 vCPUs (AMD EPYC).", "searches for saddles and their ends with a learned potential, and not DFT (269 atoms): 36 s on one shared H100.", "r²SCAN single point in our DFT code, 4 runs (269 atoms): 75 to 121 s each on 16 vCPUs (AMD EPYC 9755, Intel Xeon, Intel Xeon 6975P-C).", "r²SCAN relaxation of a reaction's end in our DFT code, 2 runs (269 atoms): 151 to 181 s each on 16 vCPUs (AMD EPYC, AMD EPYC 9755).", "r²SCAN elastic band in our DFT code (269 atoms): 2,263 s on 16 vCPUs (Intel Xeon).", "HSE06 relaxation in our DFT code (269 atoms): 459 s on 16 vCPUs (AMD EPYC).", "HSE06 single point with a search for lower states in our DFT code (269 atoms): 43 s on one H200.", "HSE06 relaxation of a reaction's end in our DFT code, 2 runs (269 atoms): 407 to 488 s each on 16 vCPUs (Intel Xeon).", "HSE06 elastic band in our DFT code (269 atoms): 3,785 s on 32 vCPUs (Intel Xeon).", "HSE06 single point with a search for lower states in our DFT code, 3 runs (269 atoms): 1,332 to 1,727 s each on 32 vCPUs (AMD EPYC 9755, Intel Xeon).", "HISS single point with a search for lower states in our DFT code, 3 runs (269 atoms): 874 to 1,709 s each on 32 vCPUs (AMD EPYC, AMD EPYC 9755).", "HISS single point with a search for lower states in our DFT code (269 atoms): 66 s on one H200.", "r²SCAN displacements of hydrogen in our DFT code, 3 runs (269 atoms): 308 to 537 s each on 16 vCPUs (Intel Xeon)."]}